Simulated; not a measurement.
{"formula": "YMg2Rh4Sn", "space_group": "R-3m", "property": "relaxed structure and formation energy", "method": {"name": "r²SCAN", "program": "dft", "known_error": "On alloys and other crystals with few anions or none in our tests, it missed measured formation enthalpies by 0.05 eV per atom and volumes by 1.5% on average. Its competing phases and elements may have used any of our builds. Put on one zero, their energies agreed within 0.13 meV per atom in nine of ten, but about one magnetic run in fifty ended in another state."}, "notes": ["A learned potential took the relaxation's first steps, and DFT finished it. No distortion of lower symmetry was looked for, except any that an order of spins or orbitals brings, so the crystal may be unstable against one.", "The values with spin–orbit coupling rest on a further run, with no atom moved. All the others leave it out.", "The hull is built from a list of measured and predicted phases of these elements, in the same method. Most of those were relaxed by a learned potential and then loosely by DFT, which in a few left the potential's cell as it was.", "In our tests the cohesive energies of 22 transition metals missed by 0.4 eV per atom on average, and a compound carries its elements' errors in proportion.", "The states at the Fermi level are averaged over about 0.1 eV.", "A label such as Rh1 counts that element's sites, in the structure's order.", "The formation energy is relative to hcp Y (ferromagnetic in r²SCAN, unlike the real metal; the moments lower that metal by about 40 meV per Y atom), hcp Mg, fcc Rh and grey Sn.", "Our list of phases has no other structure of this formula, so none was compared.", "r²SCAN puts grey tin, the reference for Sn, about 0.1 eV per atom too far below white tin, the metal (against the real difference in Mehl et al., arXiv:2010.07168). So a metal's formation energy can be about 0.1 eV too high for each Sn atom, as our fit to measured intermetallics also finds, with a wide scatter. That changes its energy above the hull only where elemental Sn is a competing phase."], "structure": {"cell": {"a": 4.528, "c": 22.211}, "sites": [["Y", "3a", 0, 0, 0], ["Mg", "6c", 0, 0, 0.2491], ["Rh", "6c", 0, 0, 0.1286], ["Rh", "6c", 0, 0, 0.38], ["Sn", "3b", 0, 0, 0.5]], "relaxed_in": "r²SCAN", "before_relaxation": {"source": "a calculated one from the Alexandria database", "space_group": "R-3m", "cell": {"a": 4.567, "c": 22.406}, "sites": [["Y", "3a", 0, 0, 0], ["Mg", "6c", 0, 0, 0.2497], ["Rh", "6c", 0, 0, 0.1287], ["Rh", "6c", 0, 0, 0.38], ["Sn", "3b", 0, 0, 0.5]]}}, "values": {"formation_energy_eV_per_atom": -0.702, "energy_above_hull_meV_per_atom": 14, "cohesive_energy_eV_per_atom": 4.77, "band_gap_eV": 0.0, "states_at_fermi_level_per_eV_per_atom": 0.25, "unenhanced_sommerfeld_coefficient_mJ_per_K2_per_mol_of_atoms": 0.59, "density_g_per_cm3": 8.43, "volume_Å3_per_atom": 16.44, "magnetic_order": "none", "formation_energy_with_spin_orbit_eV_per_atom": -0.698, "band_gap_with_spin_orbit_eV": 0.0, "states_at_fermi_level_with_spin_orbit_per_eV_per_atom": 0.25, "dimensions_of_bonding": 3, "is_polar": false, "nearest_neighbours_Å": {"Rh–Sn": 2.66, "Mg–Rh": 2.68, "Y–Rh": 2.81}, "neighbours": {"Y": "8 Rh (6 at 2.81 and 2 at 2.86 Å) and 6 Mg at 3.22 Å", "Mg": "8 Rh at 2.68 to 2.91 Å, 3 Sn at 3.19 Å and 3 Y at 3.22 Å", "Rh1": "4 Mg (1 at 2.68 and 3 at 2.79 Å), 3 Sn at 2.75 Å, 1 Y at 2.86 Å and 6 Rh (3 at 3.11 and 3 at 3.19 Å)", "Rh2": "1 Sn at 2.66 Å, 4 Mg (3 at 2.74 and 1 at 2.91 Å), 3 Y at 2.81 Å and 3 Rh at 3.19 Å", "Sn": "8 Rh (2 at 2.66 and 6 at 2.75 Å) and 6 Mg at 3.19 Å"}, "lowest_mixture_of_other_formulas": [{"formula": "Mg2Rh3Sn", "space_group": "P-3m1", "share_of_atoms": 0.688, "formation_energy_eV_per_atom": -0.664, "structure_is_from": "OQMD"}, {"formula": "Y5MgRh6", "space_group": "Immm", "share_of_atoms": 0.25, "formation_energy_eV_per_atom": -0.823, "structure_is_from": "Alexandria"}, {"formula": "YRhSn", "space_group": "P-62m", "share_of_atoms": 0.031, "formation_energy_eV_per_atom": -0.951, "structure_is_from": "the Materials Project"}, {"formula": "YRh2", "space_group": "Fd-3m", "share_of_atoms": 0.031, "formation_energy_eV_per_atom": -0.774, "structure_is_from": "the Materials Project"}], "energy_above_that_mixture_meV_per_atom": 14}, "notes_on_the_results": {"notes": ["No lower state came from starting with parallel spins."]}, "run_times": {"relaxation_and_ground_state": ["The learned potential PET-MAD, first guess at the structure, which DFT may not use (8 atoms): 19 s on 4 vCPUs (AMD EPYC).", "r²SCAN single point, 5 runs (8 atoms): from 8 s (256 k-points, light settings) to 16 s (864 k-points) on 4 vCPUs (AMD EPYC), summing to 60 s.", "r²SCAN relaxation (8 atoms, 256 k-points, 5 steps): 17 s on 4 vCPUs (AMD EPYC).", "r²SCAN single point with band energies (8 atoms, 392 k-points, bands at 180 k-points): 9 s on 16 vCPUs (AMD EPYC).", "r²SCAN single point with density of states (8 atoms, 196 k-points, 1,568-point k-mesh for the density of states): 18 s on 4 vCPUs (AMD EPYC).", "r²SCAN+SOC single point with density of states (8 atoms, 196 k-points, 1,568-point k-mesh for the density of states): 23 s on 16 vCPUs (AMD EPYC).", "Together these used 16 vCPU-minutes."]}}